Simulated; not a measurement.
{"title": "Pb in place of Si, by its depth in Si(001)-2×1", "sort": "surface segregation", "process": "epitaxy on Si from the vapour, or its doping, pretreatment or contamination", "equation": "Pb (deep) + Si (shallow) → Pb (shallow) + Si (deep)", "surface": "Si(001)-2×1: rows of dimers, eight to a cell. It is clean.", "series": [{"series": "surface segregation, as the dopant changes (crystal: Si; face: (001)-2×1; cover: none)", "what_changes": "the dopant", "here": "Pb"}, {"series": "surface segregation, as the crystal changes (dopant: Pb; face: (001)-2×1; cover: none)", "what_changes": "the crystal", "here": "Si"}, {"series": "surface segregation, as the face changes (dopant: Pb; crystal: Si; cover: none)", "what_changes": "the face", "here": "(001)-2×1"}, {"series": "surface segregation, as the cover changes (dopant: Pb; crystal: Si; face: (001)-2×1)", "what_changes": "the cover", "here": "none"}, {"series": "surface segregation, as the strain changes (dopant: Pb; crystal: Si; face: (001)-2×1; cover: none)", "what_changes": "the strain", "here": "none"}, {"series": "surface segregation, as the top layers change (dopant: Pb; crystal: Si; face: (001)-2×1; cover: none)", "what_changes": "the top layers", "here": "the crystal's own"}], "method": {"slab": "The slab has 14 atomic layers, and was built at the bulk's r²SCAN+rVV10 lattice constants. Its lowest two layers are held, as is the underside's ending of H. The top's reconstruction and cover were chosen, and weren't tested against others. The dopant was relaxed from the lattice's sites. No other form, such as an interstitial, was searched for. For this record DFT relaxed all but the 64 held atoms of the slab's 256 (PbSi₂₂₃H₃₂), in a periodic cell of 15.37 by 15.37 Å at 90° (2.36 nm²) that is 32.5 Å high.", "dft": "Plane-wave PAW DFT in our DFT code, with a cutoff of 510 eV (around which the plane waves fade out), the single k-point (0.25, 0.25), Gaussian smearing of 0.02 eV and a dipole correction. Structures were converged on r²SCAN+rVV10's own forces, to 0.03 eV/Å unless a doubt says otherwise, by our optimiser, in which a learned potential only chooses the next point. Each energy is then a single point with a search for lower electronic states, magnetic ones included. The values in HSE06-D3(BJ), rev-vdW-DF2 and RPBE are such single points on r²SCAN+rVV10's structures, and not those methods' own minima or saddles. RPBE has no dispersion term, so can put a state that dispersion binds, as it does a large adsorbed molecule, far too high.", "search": "Each slab was relaxed by DFT from the built lattice, with no search for rebuilt forms, so a lower form may exist."}, "known_errors": ["This sort of step missed our check against measurements. Against 6 measured segregation enthalpies on Si(001) and Ge(001), r²SCAN+rVV10 was off by 0.29 eV on average (53% of their mean size), and too low in 4. On the same structures the error was 0.30 eV (53%) in HSE06-D3(BJ), 0.26 eV (47%) in rev-vdW-DF2, 0.28 eV (51%) in RPBE. Of 9 differences over 0.3 eV between those cases, r²SCAN+rVV10 had the right sign in 8, and was off by 0.39 eV (72%) on average. The references are all one laboratory's, from growth that may not have reached equilibrium, and no compound was checked.", "On our structures, mostly of non-metals, VASP's single points repeated 133 of r²SCAN+rVV10's barriers to 0.008 eV on average (1% of their mean size), and 159 reaction energies to 0.012 eV (1%). A finer k-mesh moved such values by under 0.01 eV on average (under 1%), and by 0.17 eV at most.", "Segregation energies can depend more on the k-mesh than that average, where the dopant gives a carrier. A dopant can also give its carrier to the surface's own states, and its energy then needn't have levelled off by the deep reference's layer.", "Energies are electronic ones, extrapolated to no smearing, with no zero-point, thermal or entropy terms and no spin–orbit coupling. They hold for this slab and coverage, and the slab's size wasn't varied for this case."], "values": [{"quantity": "segregation energy to the top atomic layer", "definition": "The neutral slab's energy with the Pb atom there, less that with it in the ninth atomic layer, so it's negative where the shallower site is favoured. There is one Pb atom to 236 Å² of the face, so neither state is the dilute bulk's.", "eV": {"r²SCAN+rVV10": -1.75, "HSE06-D3(BJ)": -1.64, "rev-vdW-DF2": -1.83, "RPBE": -1.92}, "agreement": "The slab's 3 methods with dispersion agree on the sign, and span 0.19 eV, or 11% of r²SCAN+rVV10's value. RPBE, without dispersion, has the same sign as r²SCAN+rVV10."}, {"quantity": "segregation energy to the second atomic layer", "definition": "As for the value before, at this site.", "eV": {"r²SCAN+rVV10": -0.49, "HSE06-D3(BJ)": -0.36, "rev-vdW-DF2": -0.59, "RPBE": -0.61}, "agreement": "The slab's 3 methods with dispersion agree on the sign, and span 0.23 eV, or 47% of r²SCAN+rVV10's value. RPBE, without dispersion, has the same sign as r²SCAN+rVV10."}, {"quantity": "segregation energy to the third atomic layer (between the dimer rows)", "definition": "As for the value before, at this site.", "eV": {"r²SCAN+rVV10": -0.43, "HSE06-D3(BJ)": -0.39, "rev-vdW-DF2": -0.43, "RPBE": -0.44}, "agreement": "The slab's 3 methods with dispersion agree on the sign, and span 0.04 eV, or 9% of r²SCAN+rVV10's value. RPBE, without dispersion, has the same sign as r²SCAN+rVV10."}, {"quantity": "segregation energy to the third atomic layer (under a dimer row)", "definition": "As for the value before, at this site.", "eV": {"r²SCAN+rVV10": -0.24, "HSE06-D3(BJ)": -0.05, "rev-vdW-DF2": -0.28, "RPBE": -0.26}, "agreement": "The slab's 3 methods with dispersion agree on the sign, and span 0.23 eV, or 96% of r²SCAN+rVV10's value. RPBE, without dispersion, has the same sign as r²SCAN+rVV10."}, {"quantity": "segregation energy to the fourth atomic layer (between the dimer rows)", "definition": "As for the value before, at this site.", "eV": {"r²SCAN+rVV10": -0.33, "HSE06-D3(BJ)": -0.31, "rev-vdW-DF2": -0.32, "RPBE": -0.33}, "agreement": "The slab's 3 methods with dispersion agree on the sign, and span 0.02 eV, or 6% of r²SCAN+rVV10's value. RPBE, without dispersion, has the same sign as r²SCAN+rVV10."}, {"quantity": "segregation energy to the fourth atomic layer (under a dimer row)", "definition": "As for the value before, at this site.", "eV": {"r²SCAN+rVV10": 0.08, "HSE06-D3(BJ)": 0.17, "rev-vdW-DF2": 0.05, "RPBE": 0.03}, "agreement": "The slab's 3 methods with dispersion agree on the sign, and span 0.12 eV."}, {"quantity": "segregation energy to the sixth atomic layer", "definition": "As for the value before, at this site.", "eV": {"r²SCAN+rVV10": -0.03, "HSE06-D3(BJ)": -0.03, "rev-vdW-DF2": -0.03, "RPBE": -0.04}, "agreement": "The slab's 3 methods with dispersion agree on the sign, and span 0.00 eV."}], "notes": ["HSE06-D3(BJ)'s values are less sure, since the program warned of the state “Pb in the top atomic layer”, the state “Pb in the second atomic layer”, the state “Pb in the third atomic layer (between the dimer rows)”, the state “Pb in the third atomic layer (under a dimer row)”, the state “Pb in the fourth atomic layer (between the dimer rows)”, the state “Pb in the fourth atomic layer (under a dimer row)”, the state “Pb in the sixth atomic layer” and the state “Pb in the ninth atomic layer” (dispersion reference change)."], "states": {"about": "All of these are r²SCAN+rVV10's, unless a key names another method. An atom's number is its place in the cell, and a bonded neighbour is any atom within about 1.3 times the sum of the covalent radii, which at a saddle can be a mere contact. Bader's charges are left out where their basins were doubtful, and on a slab with covalent bonds between like atoms, where their signs can mislead. Löwdin's are on another scale, and are too positive by the electrons that their orbitals miss, as their mean shows. A slab's gap and edges are those of the whole thin slab at its k-points, surface states and underside included, so they aren't the material's own. Those points omit Γ, so they can overstate even the slab's gap, and serve only to compare states. The dipole is the whole cell's, and is positive where its positive end is on top.", "each": [{"state": "Pb in the top atomic layer", "formula": "PbSi₂₂₃H₃₂", "forms_relaxed_by_dft": 2, "bonded_neighbours_Å": {"Pb11": "Si23 2.77, Si27 2.77, Si12 2.78"}, "loewdin_charges_e": {"Pb11": 0.09, "mean of all atoms": 0.04}, "gap_eV": {"r²SCAN+rVV10": 0.55, "HSE06-D3(BJ)": 0.93}, "band_edges_from_the_vacuum_eV": {"r²SCAN+rVV10": {"highest_filled": -5.17, "lowest_empty": -4.61}, "HSE06-D3(BJ)": {"highest_filled": -5.32, "lowest_empty": -4.39}}, "dipole_e_Å": -0.15, "positions_Å": "Pb11 8.19 7.69 25.32; Si12 10.73 7.69 24.18; Si23 7.75 5.81 23.33; Si27 7.75 9.56 23.33"}, {"state": "Pb in the second atomic layer", "formula": "PbSi₂₂₃H₃₂", "forms_relaxed_by_dft": 4, "bonded_neighbours_Å": {"Pb23": "Si11 2.57, Si7 2.65, Si38 2.66, Si39 2.88"}, "loewdin_charges_e": {"Pb23": 0.17, "mean of all atoms": 0.04}, "gap_eV": {"r²SCAN+rVV10": 0.57, "HSE06-D3(BJ)": 0.95}, "band_edges_from_the_vacuum_eV": {"r²SCAN+rVV10": {"highest_filled": -5.29, "lowest_empty": -4.72}, "HSE06-D3(BJ)": {"highest_filled": -5.46, "lowest_empty": -4.51}}, "dipole_e_Å": -0.32, "positions_Å": "Si7 8.49 3.37 25.08; Si11 8.81 7.66 24.08; Pb23 7.48 5.47 23.82; Si38 5.58 5.74 21.99; Si39 9.60 5.87 21.91"}, {"state": "Pb in the third atomic layer (between the dimer rows)", "formula": "PbSi₂₂₃H₃₂", "forms_relaxed_by_dft": 2, "bonded_neighbours_Å": {"Pb38": "Si22 2.61, Si23 2.61, Si54 2.62, Si58 2.62"}, "loewdin_charges_e": {"Pb38": 0.1, "mean of all atoms": 0.04}, "gap_eV": {"r²SCAN+rVV10": 0.56, "HSE06-D3(BJ)": 0.95}, "band_edges_from_the_vacuum_eV": {"r²SCAN+rVV10": {"highest_filled": -5.29, "lowest_empty": -4.72}, "HSE06-D3(BJ)": {"highest_filled": -5.46, "lowest_empty": -4.51}}, "dipole_e_Å": -0.29, "positions_Å": "Si22 3.53 5.91 23.54; Si23 8.01 5.62 23.54; Pb38 5.77 5.77 22.22; Si54 5.73 3.70 20.60; Si58 5.80 7.83 20.60"}, {"state": "Pb in the third atomic layer (under a dimer row)", "formula": "PbSi₂₂₃H₃₂", "forms_relaxed_by_dft": 2, "bonded_neighbours_Å": {"Pb39": "Si55 2.60, Si59 2.60, Si24 2.73, Si23 2.73, Si8 3.10, Si11 3.10"}, "loewdin_charges_e": {"Pb39": 0.18, "mean of all atoms": 0.04}, "gap_eV": {"r²SCAN+rVV10": 0.47, "HSE06-D3(BJ)": 0.81}, "band_edges_from_the_vacuum_eV": {"r²SCAN+rVV10": {"highest_filled": -5.22, "lowest_empty": -4.75}, "HSE06-D3(BJ)": {"highest_filled": -5.35, "lowest_empty": -4.54}}, "dipole_e_Å": -0.39, "positions_Å": "Si8 10.59 3.92 24.13; Si11 8.63 7.61 24.14; Si23 7.58 5.63 23.65; Si24 11.64 5.91 23.65; Pb39 9.61 5.77 21.84; Si55 9.55 3.65 20.33; Si59 9.67 7.88 20.33"}, {"state": "Pb in the fourth atomic layer (between the dimer rows)", "formula": "PbSi₂₂₃H₃₂", "forms_relaxed_by_dft": 2, "bonded_neighbours_Å": {"Pb58": "Si75 2.60, Si42 2.61, Si38 2.61, Si74 2.62"}, "loewdin_charges_e": {"Pb58": 0.09, "mean of all atoms": 0.04}, "gap_eV": {"r²SCAN+rVV10": 0.54, "HSE06-D3(BJ)": 0.93}, "band_edges_from_the_vacuum_eV": {"r²SCAN+rVV10": {"highest_filled": -5.29, "lowest_empty": -4.74}, "HSE06-D3(BJ)": {"highest_filled": -5.46, "lowest_empty": -4.53}}, "dipole_e_Å": -0.3, "positions_Å": "Si38 5.77 5.58 22.27; Si42 5.77 9.80 22.27; Pb58 5.81 7.69 20.74; Si74 3.78 7.69 19.09; Si75 7.82 7.69 19.08"}, {"state": "Pb in the fourth atomic layer (under a dimer row)", "formula": "PbSi₂₂₃H₃₂", "forms_relaxed_by_dft": 2, "bonded_neighbours_Å": {"Pb59": "Si76 2.55, Si75 2.59, Si43 2.61, Si39 2.61"}, "loewdin_charges_e": {"Pb59": 0.07, "mean of all atoms": 0.04}, "gap_eV": {"r²SCAN+rVV10": 0.49, "HSE06-D3(BJ)": 0.85}, "band_edges_from_the_vacuum_eV": {"r²SCAN+rVV10": {"highest_filled": -5.25, "lowest_empty": -4.76}, "HSE06-D3(BJ)": {"highest_filled": -5.4, "lowest_empty": -4.55}}, "dipole_e_Å": -0.35, "positions_Å": "Si39 9.61 5.55 21.99; Si43 9.61 9.82 21.98; Pb59 9.71 7.69 20.49; Si75 7.50 7.69 19.14; Si76 11.83 7.69 19.08"}, {"state": "Pb in the sixth atomic layer", "formula": "PbSi₂₂₃H₃₂", "forms_relaxed_by_dft": 2, "bonded_neighbours_Å": {"Pb87": "Si102 2.57, Si71 2.58, Si75 2.58, Si103 2.59"}, "loewdin_charges_e": {"Pb87": 0.08, "mean of all atoms": 0.04}, "gap_eV": {"r²SCAN+rVV10": 0.53, "HSE06-D3(BJ)": 0.91}, "band_edges_from_the_vacuum_eV": {"r²SCAN+rVV10": {"highest_filled": -5.29, "lowest_empty": -4.75}, "HSE06-D3(BJ)": {"highest_filled": -5.46, "lowest_empty": -4.54}}, "dipole_e_Å": -0.32, "positions_Å": "Si71 7.59 3.67 19.35; Si75 7.66 7.87 19.36; Pb87 7.64 5.77 17.86; Si102 5.59 5.77 16.32; Si103 9.78 5.77 16.41"}, {"state": "Pb in the ninth atomic layer", "formula": "PbSi₂₂₃H₃₂", "forms_relaxed_by_dft": 2, "bonded_neighbours_Å": {"Pb139": "Si122 2.57, Si151 2.57, Si155 2.57, Si123 2.57"}, "loewdin_charges_e": {"Pb139": 0.08, "mean of all atoms": 0.04}, "gap_eV": {"r²SCAN+rVV10": 0.53, "HSE06-D3(BJ)": 0.92}, "band_edges_from_the_vacuum_eV": {"r²SCAN+rVV10": {"highest_filled": -5.29, "lowest_empty": -4.76}, "HSE06-D3(BJ)": {"highest_filled": -5.46, "lowest_empty": -4.54}}, "dipole_e_Å": -0.32, "positions_Å": "Si122 5.58 7.69 15.25; Si123 9.79 7.69 15.30; Pb139 7.70 7.69 13.79; Si151 7.70 5.60 12.30; Si155 7.69 9.78 12.30"}]}, "run_times": ["r²SCAN+rVV10 relaxation in our DFT code, with the learned potential PET-MAD choosing the steps, 18 runs (256 atoms): 117 to 407 s each on 16 vCPUs (AMD EPYC, Intel Xeon).", "r²SCAN+rVV10 single point in our DFT code, with a search for lower electronic states, 18 runs (256 atoms): 363 to 1,383 s each on 16 vCPUs (AMD EPYC, Intel Xeon).", "rev-vdW-DF2 single point in our DFT code, with a search for lower electronic states, 8 runs (256 atoms): 160 to 581 s each on 16 vCPUs (AMD EPYC, Intel Xeon).", "RPBE single point in our DFT code, with a search for lower electronic states, 8 runs (256 atoms): 133 to 534 s each on 16 vCPUs (AMD EPYC, Intel Xeon).", "HSE06-D3(BJ) single point in our DFT code, with a search for lower electronic states, 8 runs (256 atoms): 33 to 48 s each on one H100."]}